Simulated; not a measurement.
{"step": "O–H → H on another O, sought towards the channel's middle, in a cell of charge +1", "site": "one of the stack's own O atoms", "place": "5.4 Å into the amorphous HfO₂ from interface 1, amorphous InGaZn₄O₇ under amorphous HfO₂", "stack": "amorphous HfO₂ on amorphous InGaZn₄O₇", "series": ["a proton's hop in amorphous HfO₂, towards the channel's middle, in a stack of amorphous HfO₂ on amorphous InGaZn₄O₇, by its depth at interface 1, amorphous InGaZn₄O₇ under amorphous HfO₂"], "model": "The clean cell has 263 atoms and is 11.0 × 11.0 Å in the plane. It repeats 14 Å of amorphous InGaZn₄O₇ and 12 Å of amorphous HfO₂, with no vacuum. The periodic stack has 14 Å of amorphous InGaZn₄O₇ and 12 Å of amorphous HfO₂, with two abrupt interfaces and no hydrogen. Both glasses were melted and quenched together, with walls to keep their cations from mixing, on the learned potential NEP89, and then annealed on the learned potential PET-MAD, while a restraint kept the layers from polarising along the normal. This one was chosen from 10 that r²SCAN relaxed, by their energies, gaps, built-in fields and odd coordinations. r²SCAN aged it by keeping whichever of 560 local disturbances lowered it, and relaxed its atoms and its period at a fixed area. It is one model of many possible local structures.", "method": "Plane-wave PAW DFT in our DFT code, with waves that fade out about a cutoff of 510 eV and end at 561, the one k-point (¼, ¼, ¼) and 0.01 eV of Gaussian smearing. A model of springs sketched routes for this step, with its possible partners and the sides from which they meet. A learned potential followed those, and proposed 3 routes. The meta-GGA r²SCAN took a single point at each one's top, and relaxed the ends of the lowest 2, with all atoms free in a fixed lattice. It ran a climbing-image nudged elastic band of five inner images on 1 of them. The screened hybrid HSE06 then relaxed that route's ends and band again. The values in the double range-separated hybrid HISS are single points on HSE06's structures. A charge's periodic images are removed by this study's own solution of Komsa and Pasquarello's model for layered dielectrics. A band edge is the bulk's in the same functional, lined up by the potential in its layer. Every functional's start, top and end were solved with a search for lower electronic states. This is one step at one site of one model, and another mechanism can be lower. The energies have no vibrations, tunnelling or temperature.", "known_errors": "Against 10 measured activation energies of H₂'s reaction with dangling bonds and of the H's loss, with zero-point terms, HSE06 was 0.35 eV off on average (16% of their size). That missed our marks, but beat predicting no change between like cases. The others' mean misses were: HISS 0.36 eV (17%), r²SCAN 0.39 eV (18%). At the Si and Ge of a channel, its barriers counted from H₂ in the gas were on average 0.33 eV too low (21%), and its energies to free an H atom 0.48 eV too high (18%). Some of the measured barriers count from H₂ dissolved in the oxide, which could move that first error by 0.1 eV (6%) either way. Those are all in Si, SiGe, SiC or SiO₂, and no other material's, passivant's or step's energy was checked. In 162 cases drawn at random, a wider search from another seed found a top over 0.1 eV lower in r²SCAN for 11, by up to 1.05 eV (65% of its barrier). In 124 cases, VASP's r²SCAN barrier on the same structures differed by 0.01 eV on average (0.9%).", "notes": ["In HSE06 and r²SCAN the start lies under 0.03 eV below the top, and so is hardly a minimum."], "conventions": "The reaction energy is the end's less the start's. Each is this route's own local minimum, with the reactants or the products side by side, and their lowest form can lie well under it. Atoms keep their numbers in the clean stack, but for added ones and the site's own H, which follow those, and z runs across the layers. Each near atom is given in one periodic image, so a bond may cross the cell's edge. An IAO charge is an atom's charge in our DFT code's intrinsic atomic orbitals. This thin cell's gap is wider than the bulk's, so it can hold a carrier on atoms that it would leave in a thick layer.", "bonds_in_HSE06": {"broken": ["O96–H264"], "formed": ["O262–H264"]}, "barrier_eV": {"HSE06": 0.02, "HISS": 0.05, "r²SCAN": 0.02}, "reverse_barrier_eV": {"HSE06": 0.74, "HISS": 0.83, "r²SCAN": 0.72}, "reaction_energy_eV": {"HSE06": -0.72, "HISS": -0.78, "r²SCAN": -0.7}, "agreement_of_the_functionals": {"spread_of_the_barrier": "0.03 eV, where HSE06's barrier is 0.02 eV", "all_give_the_reaction_energy_one_sign": true}, "paths": {"HSE06": {"distance_along_it_angstrom": [0.0, 0.39, 0.78, 1.21, 1.71, 2.11, 2.59], "uncorrected_energy_eV": [0.0, 0.02, -0.38, -0.53, -0.63, -0.69, -0.72], "lengths_angstrom": {"O96–H264": [1.01, 1.11, 1.57, 1.9, 2.31, 2.63, 2.73], "O262–H264": [1.67, 1.37, 1.0, 0.97, 0.97, 0.97, 0.97]}}, "r²SCAN": {"distance_along_it_angstrom": [0.0, 0.41, 0.81, 1.25, 1.64, 2.03, 2.44], "uncorrected_energy_eV": [0.0, 0.02, -0.36, -0.52, -0.61, -0.68, -0.7], "lengths_angstrom": {"O96–H264": [1.01, 1.11, 1.58, 1.92, 2.24, 2.56, 2.7], "O262–H264": [1.7, 1.39, 1.01, 0.98, 0.97, 0.97, 0.97]}}}, "hydrogen's_vibrations_in_r²SCAN": {"moving_atoms_with_all_others_held": ["H264"], "harmonic_modes_per_cm": {"start": [740, 1066, 2894], "top": [565, 1157, 1665], "end": [664, 956, 3536]}, "note": "The top's unstable mode needs atoms that are held here, so it isn't among these, and the top's zero-point term keeps a mode too many.", "zero_point_energy_to_add_eV": {"barrier": {"H": -0.081, "D": -0.058}, "reverse_barrier": {"H": -0.11, "D": -0.078}, "reaction_energy": {"H": 0.028, "D": 0.02}}}, "rates": {"about": "Estimates as (kT/h) exp(−barrier/kT), with any zero-point term above, and with no entropy or tunnelling. They are for atoms that already lie as at that end, so the supply of a reactant isn't in them. A barrier under 0.15 eV has none, nor has a path with no top between its ends, or an end that is held or that lies over a dip. The isotope ratio is from the harmonic partition functions of the modes above. An error of 0.1 eV is a factor of 18 at 125 °C, and of 6 at 400 °C.", "reverse at 125 °C": {"log10_per_second": {"HSE06": 4.9, "HISS": 3.8, "r²SCAN": 5.2}, "spread_in_decades": 1.4, "rate_over_that_with_D_for_every_moving_H": 2.5}, "reverse at 400 °C": {"log10_per_second": {"HSE06": 8.4, "HISS": 7.8, "r²SCAN": 8.6}, "spread_in_decades": 0.8, "rate_over_that_with_D_for_every_moving_H": 1.7}}, "electrons_in_HSE06": {"gap of amorphous InGaZn₄O₇, eV": 2.47, "start": {"iao_charges": {"H264": 0.39, "O96": -0.78, "O262": -0.82}}, "top": {"iao_charges": {"H264": 0.37, "O96": -0.79, "O262": -0.82}}, "end": {"iao_charges": {"H264": 0.39, "O96": -0.8, "O262": -0.76}}}, "ends_in_HSE06": {"start": [{"atom": "H264", "bonds_angstrom": {"O96": 1.007}}, {"atom": "O96", "bonds_angstrom": {"H264": 1.007, "Hf149": 2.21, "Hf165": 2.223, "Hf176": 2.256}, "bond_angles_degrees": [89.1, 99.9, 103.6, 107.4, 128.0, 131.6]}, {"atom": "O262", "bonds_angstrom": {"Hf170": 2.048, "Hf172": 2.056}, "bond_angles_degrees": [115.9]}], "end": [{"atom": "H264", "bonds_angstrom": {"O262": 0.969}}, {"atom": "O96", "bonds_angstrom": {"Hf165": 2.083, "Hf176": 2.099, "Hf149": 2.103}, "bond_angles_degrees": [103.0, 116.0, 134.9]}, {"atom": "O262", "bonds_angstrom": {"H264": 0.969, "Hf172": 2.17, "Hf170": 2.186, "Hf149": 2.793}, "bond_angles_degrees": [85.9, 92.5, 101.2, 102.5, 117.6, 146.1]}]}, "near_atoms_in_HSE06_angstrom": {"start": {"H264": [-0.23, 0.0, 0.09], "O96": [-0.63, 0.83, 0.47], "O262": [1.14, -0.69, -0.57], "Hf149": [1.38, 1.48, 1.11], "O234": [-1.03, 0.2, -2.29], "Hf170": [0.16, -1.74, -2.03], "Hf176": [-1.99, 1.57, -1.17], "O239": [-1.54, -2.13, -0.84], "O187": [2.61, 0.08, 1.55], "Hf165": [-1.73, 1.06, 2.39], "Hf172": [3.05, -1.33, -0.14], "O114": [0.29, 1.7, 2.84], "O219": [2.35, 2.33, -0.4], "O227": [-0.64, -0.45, 3.29], "O113": [-0.51, -2.97, 1.76], "O115": [2.21, -2.75, 1.06], "O125": [-1.55, 3.39, -0.25], "O250": [0.82, -3.56, -1.03], "O225": [0.83, -0.5, -3.72], "O82": [-3.53, 1.22, 1.21], "O71": [3.35, -0.33, -2.13], "O112": [-1.71, 3.1, 2.62], "O238": [1.79, -2.63, -3.12], "Hf157": [0.8, -4.41, 0.98]}, "top, those over 0.1 Å from the start": {"H264": [0.0, 0.0, 0.0]}, "end, those over 0.1 Å from the start": {"H264": [0.7, -1.21, 0.27], "O96": [-0.7, 1.12, 0.54], "O262": [1.13, -0.8, -0.49], "Hf170": [0.11, -1.78, -2.16], "Hf176": [-1.87, 1.56, -1.14], "Hf172": [3.22, -1.28, -0.17], "O113": [-0.48, -2.87, 1.73], "O125": [-1.68, 3.53, -0.35], "O82": [-3.68, 1.22, 1.32], "O71": [3.19, -0.38, -2.17]}}, "run_times": ["r²SCAN relaxation in our DFT code (263 atoms): 108 s on 16 vCPUs (AMD EPYC).", "r²SCAN single point with a search for lower states in our DFT code, 4 runs (263 to 264 atoms): 173 to 299 s each on 32 vCPUs (AMD EPYC).", "sketches of the reaction's routes from a model of springs: 5 s on 2 vCPUs (AMD EPYC).", "searches for saddles and their ends with a learned potential, and not DFT (264 atoms): 18 s on one shared H100.", "r²SCAN single point in our DFT code, 3 runs (264 atoms): 90 to 101 s each on 16 vCPUs (AMD EPYC).", "r²SCAN relaxation of a reaction's end in our DFT code, 4 runs (264 atoms): 270 to 373 s each on 16 vCPUs (AMD EPYC).", "r²SCAN elastic band in our DFT code (264 atoms): 1,232 s on 32 vCPUs (Intel Xeon).", "HSE06 relaxation in our DFT code (263 atoms): 42 s on one H200.", "HSE06 single point with a search for lower states in our DFT code (263 atoms): 1,211 s on 32 vCPUs (AMD EPYC).", "HSE06 relaxation of a reaction's end in our DFT code (264 atoms): 29 s on one H200.", "HSE06 relaxation of a reaction's end in our DFT code (264 atoms): 29 s on one H100.", "HSE06 elastic band in our DFT code (264 atoms): 123 s on one H100.", "HSE06 single point with a search for lower states in our DFT code, 2 runs (264 atoms): 63 to 64 s each on one H100.", "HSE06 single point with a search for lower states in our DFT code (264 atoms): 66 s on one H200.", "HISS single point with a search for lower states in our DFT code, 3 runs (264 atoms): 84 to 89 s each on one H200.", "HISS single point with a search for lower states in our DFT code (263 atoms): 1,617 s on 32 vCPUs (AMD EPYC).", "r²SCAN displacements of hydrogen in our DFT code, 3 runs (264 atoms): 359 to 944 s each on 16 vCPUs (AMD EPYC, Intel Xeon)."]}